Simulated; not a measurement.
{"formula": "Cs3TiF7", "space_group": "P4/mbm", "property": "lattice thermal conductivity", "of": {"temperature_K": 300}, "method": {"name": "harmonic phonons by finite displacements in r²SCAN", "program": "Our DFT code for the forces and phonopy 4.13 for the interpolation, with our own scripts for the force constants and sums", "known_error": "In our tests of r²SCAN, 11 of 136 crystals with a measured structure had an imaginary mode, and in 7 crystals whose lowest mode was at 20i to 73i cm⁻¹, VASP's lay within 9 cm⁻¹ of it."}, "notes": ["The remaining notes are on the crystal's structure and ground state.", "The gap of a halide in r²SCAN is typically 25 to 35% too narrow, by our tests."], "caution": "Some of these results are doubtful; see the notes after them.", "structure": {"cell": {"a": 8.41, "c": 6.311}, "sites": [["Cs", "2a", 0, 0, 0], ["Cs", "4h", 0.191, 0.691, 0.5], ["Ti", "2d", 0, 0.5, 0], ["F", "2b", 0, 0, 0.5], ["F", "4g", 0.1573, 0.6573, 0], ["F", "8k", 0.3898, 0.8898, 0.2123]], "relaxed_in": "r²SCAN", "starting_structure": "a measured one from the Crystallography Open Database"}, "values": {"conductivity_W_per_m_K": null}, "ground_state": {"method": "r²SCAN", "program": "our DFT code", "energy_above_hull_meV_per_atom": 0, "magnetic_order": "none"}, "notes_on_the_results": {"notes": ["No conductivity was calculated, since the Boltzmann equation needs every phonon to be real.", "There are imaginary modes at 1 of the 6 wavevectors that were calculated. The lowest calculated mode is 13i cm⁻¹ at M. It has 68% of its kinetic energy on Cs and 32% on F, and moves the atoms mostly perpendicular to c. So the crystal would probably distort at 0 K, unless zero-point motion prevents it. Heat can make such a structure stable, which harmonic phonons can't show."]}, "run_times": {"this_property": ["Our DFT code, r²SCAN single point (22 atoms, 32 k-points): 20 s on 4 vCPUs (AMD EPYC).", "Our DFT code, r²SCAN single point, 52 runs: from 9 s (22 atoms, 32 k-points) to 26 s (44 atoms, 16 k-points) on 16 vCPUs (AMD EPYC), summing to 16 min.", "Our DFT code, r²SCAN DFPT permittivity and Born charges with their ground state (22 atoms, 24 k-points, further k-points of its own for the field's response): 13 s on 16 vCPUs (AMD EPYC).", "phonopy, phonon spectrum and thermal properties from given force constants (22 atoms): 3 s on 4 vCPUs (AMD EPYC).", "phonopy, phonon density of states from given force constants (22 atoms): 2 s on 4 vCPUs (AMD EPYC).", "Together these used 4.3 vCPU-hours."]}}